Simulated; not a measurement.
{"formula": "Mg3B7O13Cl", "space_group": "F-43c", "property": "spin–orbit splittings at the band edges", "method": {"name": "r²SCAN with spin–orbit coupling", "program": "dft", "known_error": "In our tests on 11 semiconductors with no atom heavier than tellurium, r²SCAN's split-off energies were typically 5% under the measured ones (in Carrier and Wei, arXiv:cond-mat/0403409), while its gaps are usually too narrow, and its spin splittings have had only one test against measurement (Sakano et al., arXiv:1205.3005)."}, "notes": ["The bands, and so the gap, were made self-consistent with spin–orbit coupling, with no atom moved.", "Coordinates of k are in the reciprocal axes of the conventional cell.", "The remaining notes are on the crystal's structure and ground state.", "A real form can lie above another if it is made at high pressure or temperature. DFT can also misrank two forms, as r²SCAN puts rutile above anatase, and hcp Co above bcc.", "The gap in r²SCAN is typically 20 to 30% too narrow, by our tests."], "values": {"r²SCAN_gap_without_the_coupling_eV": 6.91, "r²SCAN_gap_with_the_coupling_eV": 6.91, "valence_top_at": "near k = (0.17, 0.17, 0)", "conduction_bottom_at": "Γ", "valence_spin_splitting_meV": 2, "conduction_spin_splitting_meV": 0, "conduction_spin_splitting_coefficient_α_eV_Å": "under 0.05"}, "structure": {"cell": {"a": 12.051}, "sites": [["Mg", "24c", 0, 0.25, 0.25], ["B", "24d", 0.25, 0, 0], ["B", "32e", 0.0804, 0.0804, 0.0804], ["O", "8a", 0, 0, 0], ["O", "96h", 0.0199, 0.098, 0.1808], ["Cl", "8b", 0.25, 0.25, 0.25]], "relaxed_in": "r²SCAN", "starting_structure": "a measured one from the Crystallography Open Database"}, "ground_state": {"method": "r²SCAN", "program": "dft", "energy_above_hull_meV_per_atom": 8, "magnetic_order": "none"}, "notes_on_the_results": {"notes": ["Without the coupling, neither edge is a threefold level that lies clear of the other bands, so no split-off energy is given.", "Spins at the valence edge: the band's two branches lie 2.1 meV apart. The edge lies 0.123 Å⁻¹ from Γ, where time reversal makes them meet, and 5.6 meV higher than the band there. That is more than the splitting, so the edge has been moved by something else, and no linear coefficient describes it.", "Spins at the conduction edge: the band's two branches lie within 1 meV of each other. Near Γ they have no splitting that is linear in k, or one with a coefficient under 0.05 eV Å.", "The remaining notes are on the crystal's structure and ground state.", "The crystal lies 8 meV per atom above another structure of this formula, one from the Materials Project in space group Pca2_1."]}, "run_times": {"this_property": ["r²SCAN+SOC single point with band energies (48 atoms, 3×3×3 k-mesh, with a search for the band edges over many further k-points): 83 s on 16 vCPUs (AMD EPYC)."]}}